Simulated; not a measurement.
{"formula": "CsCuZrS3", "space_group": "Cmcm", "property": "an insulator's quasiparticle gap, as photoemission measures it", "method": {"name": "G₀W₀, starting from the crystal as relaxed in r²SCAN", "program": "dft", "settings": {"start": "HSE06"}, "as_run": ["G₀W₀ from HSE06, by the DFT code, on the structure that r²SCAN relaxed in the DFT code, with the screening's full dependence on frequency and without spin–orbit coupling or phonons."], "by_quantity": ["band gap, least direct gap: G₀W₀ from HSE06"], "in_general": "One step of many-body perturbation theory corrects a starting functional's band edges for screened exchange and correlation. Excitons, phonons and spin–orbit coupling, which usually lower absorption edges, are left out. Started from r²SCAN it averaged 0.1 eV above 24 simple solids' measured gaps, and started from HSE06 0.3, scattering by 0.2. Those tests extrapolated the basis, where this calculation takes the DFT code's correction for it, and their errors needn't hold where compact d or f levels form a band edge. The DFT code calculates the quasiparticle levels. Our own scripts extrapolate them in k-points, apply the DFT code's correction for the incomplete basis, interpolate the corrections onto the crystal's denser bands, and for heavy atoms may estimate spin–orbit coupling from its effect in r²SCAN."}, "notes": ["G₀W₀ from HSE06, by the DFT code, on the structure that r²SCAN relaxed in the DFT code, with the screening's full dependence on frequency and without spin–orbit coupling or phonons."], "caution": "Some of these results are doubtful; see the notes after them.", "structure": {"cell": {"a": 3.786, "b": 15.514, "c": 9.86}, "sites": [["Cs", "4c", 0, 0.258, 0.25], ["Cu", "4c", 0, 0.5338, 0.25], ["Zr", "4a", 0, 0, 0], ["S", "4c", 0, 0.9459, 0.25], ["S", "8f", 0, 0.3901, 0.5521]], "relaxed_in": "r²SCAN", "starting_structure": "a calculated one from the Alexandria database"}, "values": {"band_gap_by_G₀W₀_from_HSE06_in_eV": 1.91, "least_direct_gap_by_G₀W₀_from_HSE06_in_eV": 1.91, "excess_of_the_least_direct_gap_over_the_band_gap_by_G₀W₀_from_HSE06_in_eV": 0}, "notes_on_the_results": {"notes": ["Band gap by G₀W₀: 1.91 eV, direct, at Γ. Other k-points, in another valley or along a flat band, lie so near an edge in energy that whether the gap is direct is too close to tell. Taken at face value, the valence band is 0.03 eV lower at the zone-boundary point k = (0, 1, 0) than at Γ, and the conduction band is 0.01 eV higher at the zone-boundary point k = (0, 1, 0) than at Γ. Here k is in the reciprocal axes of the conventional cell.", "In HSE06, G₀W₀'s two edge states lie 1.52 eV apart. With bare exact exchange in place of HSE06's exchange and correlation they would lie 9.0 eV apart, so screening takes back 7.1 eV. The quasiparticles' weights Z are 0.76 at the top and 0.78 at the bottom.", "Convergence: 60 k-points, with the screening and the empty bands cut off at 100 eV, give an unconverged 1.58 eV between the final edge states. Extrapolating the mesh, from 24 and 60 points, changes that by 0.00 eV. The DFT code's own correction for the incomplete basis, taken from two further runs on that finer mesh, one without it and one with it and with the program's own choice of bands and screening cutoff, changes those states' separation by +0.33 eV. The numerical error is about ±0.25 eV, mostly from the basis. That error's share from the basis isn't measured for this crystal, but is taken as 40% of the correction, and at least 0.25 eV.", "The compact d levels of Cu converge very slowly with the basis in GW, so where they form a band edge, the gap rests on the DFT code's correction for that basis, and may be off by a few tenths of an eV. Spin–orbit coupling changes r²SCAN's gap by under 0.02 eV."], "on_the_method": {"caveats": ["The compact d levels of Cu converge very slowly with the basis in GW, so where they form a band edge, the gap rests on the DFT code's correction for that basis, and may be off by a few tenths of an eV.", "The numerical error is about ±0.25 eV, mostly from the basis. That error's share from the basis isn't measured for this crystal, but is taken as 40% of the correction, and at least 0.25 eV."], "uncertainty_of_the_calculation": {"band gap": "0.25 eV"}}}, "run_times": {"this_calculation": ["G₀W₀@HSE06 quasiparticle energies with their ground state (12 atoms, 24 k-points, 716 bands, 100 eV screening cutoff): 97 s on 16 vCPUs (AMD EPYC).", "G₀W₀@HSE06 quasiparticle energies with their ground state (12 atoms, 60 k-points, 716 bands, 100 eV screening cutoff): 56 s on 60 vCPUs (AMD EPYC).", "G₀W₀@HSE06 quasiparticle energies without the basis correction, with their ground state (12 atoms, 60 k-points, 716 bands, 100 eV screening cutoff): 6.5 min on 16 vCPUs (Intel Xeon).", "G₀W₀@HSE06 quasiparticle energies with the basis correction, with their ground state (12 atoms, 60 k-points, 419 bands, 100 eV screening cutoff): 3.2 min on 16 vCPUs (Intel Xeon).", "r²SCAN single point with band energies (12 atoms, 80 k-points, bands at 21 k-points): 10 s on 4 vCPUs (AMD EPYC).", "r²SCAN+SOC single point with band energies (12 atoms, 81 k-points, with a search for the band edges over many further k-points): 19 s on 16 vCPUs (Intel Xeon).", "Together these used 4.0 vCPU-hours."]}}